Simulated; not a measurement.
{"formula": "YCu2", "space_group": "Imma", "property": "the elastic constants, and the bulk, shear and Young's moduli", "method": {"name": "small strains, starting from the crystal as relaxed in vdW-DF2", "program": "VASP 6.6.1", "run_in": "vdW-DF2", "as_run": ["VASP strained the relaxed crystal, in vdW-DF2."], "in_general": "The cell is strained slightly along each independent direction, its atoms are relaxed, and the elastic constants are read from the stresses, in the ground state's own method and magnetic order. The moduli are Hill's means for a dense polycrystal at 0 K. They say how a perfect crystal gives at first, and nothing of when it yields or breaks. Our DFT code, VASP or ABINIT gives the forces and stresses, and our own scripts fit the constants to them. Outside our DFT code they also relax the atoms, and they correct VASP's stress for its cutoff."}, "notes": ["VASP strained the relaxed crystal, in vdW-DF2."], "caution": "Some of these results are doubtful; see the notes after them.", "values": {"bulk_modulus_in_GPa": 71, "shear_modulus_in_GPa": 19, "Young's_modulus_in_GPa": 52}, "structure": {"cell": {"a": 4.35, "b": 7.266, "c": 7.531}, "sites": [["Y", "4e", 0, 0.25, 0.0092], ["Cu", "8h", 0, 0.0085, 0.6664]], "relaxed_in": "vdW-DF2", "starting_structure": "a measured one from the Crystallography Open Database"}, "notes_on_the_results": {"notes": ["Elastic constants in GPa (atoms relaxed under strains of about 2%, x along a and y in the plane of a and b): C₁₁ = 107, C₁₂ = 48.1, C₁₃ = 78.2, C₂₂ = 86.8, C₂₃ = 50.5, C₃₃ = 108, C₄₄ = 19.8, C₅₅ = 15.2, C₆₆ = 19.5.", "A polycrystal, by Hill's mean: bulk modulus 71.1 GPa, shear modulus 18.7 GPa, Young's modulus 51.6 GPa, Poisson's ratio 0.38.", "A strain moves atoms by up to 0.10 Å, so a constant may depend on the strain's size."]}, "run_times": {"this_calculation": ["The learned potential PET-OMat, finite-difference Hessian to precondition DFT's relaxation, 7 runs (6 atoms): 9 to 11 s each on 4 vCPUs, summing to 71 s.", "VASP, vdW-DF2 relaxation in a fixed cell for the elastic constants, 7 runs (6 atoms, 16×16×16 k-mesh): from 98 min (9 steps) to 4.3 h (11 steps) on 16 vCPUs, summing to 18 h.", "VASP, vdW-DF2 single point for the elastic constants (6 atoms, 16×16×16 k-mesh): 9.3 min on 16 vCPUs (Intel Xeon).", "Together these used 288 vCPU-hours."]}}